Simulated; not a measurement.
{"formula": "La3Cu2Ag", "space_group": "P-3m1", "property": "relaxed structure and formation energy", "method": {"name": "r²SCAN", "program": "dft", "known_error": "On alloys and other crystals with few anions or none in our tests, it missed measured formation enthalpies by 0.05 eV per atom and volumes by 1.5% on average. Its competing phases and elements may have used any of our builds. Put on one zero, their energies agreed within 0.13 meV per atom in nine of ten, but about one magnetic run in fifty ended in another state."}, "notes": ["A learned potential took the relaxation's first steps, and DFT finished it. No distortion of lower symmetry was looked for, except any that an order of spins or orbitals brings, so the crystal may be unstable against one.", "The hull is built from a list of measured and predicted phases of these elements, in the same method. Most of those were relaxed by a learned potential and then loosely by DFT, which in a few left the potential's cell as it was.", "In our tests the cohesive energies of 22 transition metals missed by 0.4 eV per atom on average, and a compound carries its elements' errors in proportion.", "The states at the Fermi level are averaged over about 0.1 eV.", "A label such as La1 counts that element's sites, in the structure's order.", "The formation energy is relative to double hcp La, fcc Cu and fcc Ag.", "Our list of phases has no other structure of this formula, so none was compared."], "values": {"formation_energy_eV_per_atom": -0.149, "energy_above_hull_meV_per_atom": 48, "cohesive_energy_eV_per_atom": 3.89, "band_gap_eV": 0.0, "states_at_fermi_level_per_eV_per_atom": 0.75, "unenhanced_sommerfeld_coefficient_mJ_per_K2_per_mol_of_atoms": 1.76, "density_g_per_cm3": 7.07, "volume_Å3_per_atom": 25.5, "magnetic_order": "none", "dimensions_of_bonding": 3, "is_polar": false, "nearest_neighbours_Å": {"La–Cu": 3.08, "La–Ag": 3.23}, "neighbours": {"La1": "5 Cu (1 at 3.08, 3 at 3.16 and 1 at 3.34 Å), 3 Ag at 3.23 Å and 6 La (3 at 3.72 and 3 at 3.79 Å)", "La2": "7 Cu (1 at 3.12, 3 at 3.17 and 3 at 3.29 Å), 1 Ag at 3.28 Å and 6 La (3 at 3.54 and 3 at 3.72 Å)", "La3": "4 Cu (1 at 3.16 and 3 at 3.21 Å), 4 Ag (3 at 3.24 and 1 at 3.28 Å) and 6 La (3 at 3.70 and 3 at 3.79 Å)", "Cu1": "8 La (2 at 3.08 and 6 at 3.17 Å) [cube]", "Cu2": "8 La (6 at 3.21 and 2 at 3.34 Å)", "Cu3": "8 La (1 at 3.12, 4 at 3.16 and 3 at 3.29 Å) and 3 Ag at 3.63 Å", "Ag": "8 La (3 at 3.23, 3 at 3.24 and 2 at 3.28 Å) and 3 Cu at 3.63 Å"}, "shortest_distances_of_other_pairs_Å": {"Cu–Cu": 3.74}, "lowest_mixture_of_other_formulas": [{"formula": "LaCu", "space_group": "Pnma", "share_of_atoms": 0.667, "formation_energy_eV_per_atom": -0.162, "structure_is_from": "the Materials Project"}, {"formula": "LaAg", "space_group": "Pnma", "share_of_atoms": 0.333, "formation_energy_eV_per_atom": -0.268, "structure_is_by_analogy": true}], "energy_above_that_mixture_meV_per_atom": 48}, "structure": {"cell": {"a": 5.246, "c": 12.838}, "sites": [["La", "2c", 0, 0, 0.2401], ["La", "2d", "1/3", "2/3", 0.0717], ["La", "2d", "1/3", "2/3", 0.5827], ["Cu", "1a", 0, 0, 0], ["Cu", "1b", 0, 0, 0.5], ["Cu", "2d", "1/3", "2/3", 0.8288], ["Ag", "2d", "1/3", "2/3", 0.3273]], "relaxed_in": "r²SCAN", "before_relaxation": {"source": "a calculated one from the Alexandria database", "space_group": "P-3m1", "cell": {"a": 5.275, "c": 12.828}, "sites": [["La", "2c", 0, 0, 0.2407], ["La", "2d", "1/3", "2/3", 0.0728], ["La", "2d", "1/3", "2/3", 0.5828], ["Cu", "1a", 0, 0, 0], ["Cu", "1b", 0, 0, 0.5], ["Cu", "2d", "1/3", "2/3", 0.8308], ["Ag", "2d", "1/3", "2/3", 0.3282]]}}, "notes_on_the_results": {"notes": ["No lower state came from starting with parallel or opposed spins."]}, "run_times": {"relaxation_and_ground_state": ["The learned potential PET-MAD, first guess at the structure, which DFT may not use (12 atoms): 10 s on 4 vCPUs (AMD EPYC).", "r²SCAN single point, 10 runs (12 atoms): from 21 s to 76 s (both of those: 144 k-points, spin-polarised, light settings) on 4 vCPUs (Intel Xeon), summing to 6.4 min.", "r²SCAN single point (12 atoms, 400 k-points): 13 s on 16 vCPUs (Intel Xeon).", "r²SCAN relaxation, 2 runs (12 atoms, 4 steps): 12 s (144 k-points) and 15 s (400 k-points) on 16 vCPUs (Intel Xeon).", "r²SCAN single point with band energies (12 atoms, 144 k-points, bands at 122 k-points): 28 s on 16 vCPUs (Intel Xeon).", "Together these used 44 vCPU-minutes."]}}